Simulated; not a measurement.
{"formula": "ScPtSn", "space_group": "P-62c", "property": "surface energy and work function", "of": {"face": "(1 1 -2 2)", "terminations": ["half a plane of Pt, with Pt at 1.11 Å and Sn at 1.23 Å beneath it as cut", "half a plane of Pt, with ScPt at 0.40 Å beneath it as cut"]}, "method": {"name": "r²SCAN on a slab", "program": "dft", "known_error": "In our r²SCAN tests, work functions were 0.2 eV too low on average and up to 0.7 (37 faces of 16 crystals), and five elements' mean surface energies within 21% of measurement; compounds' are untested."}, "notes": ["The surface stress is rough: in our test on one face of a metal, it went from 0.8 to 1.9 N/m with the mesh and the thickness.", "The cut leaves half of one plane on each side, and a face that ends in a whole plane can have very different values.", "The cut breaks 13.4 Sc–Sn (3.07 to 3.25 Å), 11.9 Sc–Pt (2.85 to 3.03 Å), 8.2 Pt–Sn (2.73 to 2.74 Å), 4.5 Sc–Sc (3.69 Å) and 0.7 Pt–Pt (3.12 Å) bonds per nm², for the two new faces together.", "The slab's two sides differ, so its energy and stress are their means, and any pair of numbers is in the order of the terminations.", "The slab is bare and stoichiometric. A learned potential (PET-OMat) chose its cut and starting positions, from which r²SCAN relaxed it, with its middle held. A reconstruction may have been missed, and no other thickness was tried.", "The values leave out spin–orbit coupling.", "The remaining notes are on the crystal's structure and ground state.", "A real form can lie above another if it is made at high pressure or temperature. DFT can also misrank two forms, as r²SCAN puts rutile above anatase, and hcp Co above bcc."], "structure": {"cell": {"a": 7.414, "c": 7.357}, "sites": [["Sc", "6h", 0.0181, 0.4041, 0.25], ["Pt", "2b", 0, 0, 0.25], ["Pt", "4f", "1/3", "2/3", 0.5377], ["Sn", "6g", 0.7264, 0, 0]], "relaxed_in": "r²SCAN", "starting_structure": "a measured one from the Crystallography Open Database", "slab": {"atoms": 72, "thickness_A": 10.4, "surface_cell": {"a": 10.44, "b": 12.84, "gamma": 90.0}}}, "values": {"mean_surface_energy_J_per_m2": 1.22, "work_function_eV": [4.44, 3.83], "mean_tensile_surface_stress_averaged_over_directions_N_per_m": 1.8, "outer_atoms_move_out_from_slab_middle_A": [{"Pt": -0.44}, {"Pt": -0.5}]}, "ground_state": {"method": "r²SCAN", "program": "dft", "energy_above_hull_meV_per_atom": 28, "magnetic_order": "none"}, "notes_on_the_results": {"notes": ["Another cut of this face gives 1.15 J/m², as the mean of its two sides.", "The remaining notes are on the crystal's structure and ground state.", "The crystal lies 28 meV per atom above another structure of this formula, one from OQMD in space group F-43m."]}, "run_times": {"this_property": ["The learned potential PET-OMat, first guess at the structure, which DFT may not use (18 atoms): 8 s on 4 vCPUs (AMD EPYC).", "The learned potential PET-OMat, screening and relaxations of candidate slabs, 3 runs (at most 112 atoms): from 58 s (1 face) to 3.7 min (12 faces) on 16 vCPUs (AMD EPYC), summing to 5.9 min.", "r²SCAN relaxation in a fixed cell, 5 runs (cell with vacuum): from 63 s (36 atoms, 25 k-points, 5 steps) to 10 min (72 atoms, 15 k-points, 9 steps) on 16 vCPUs, summing to 18 min.", "r²SCAN single point, 6 runs: from 30 s (18 atoms, 576 k-points) to 11 min (72 atoms, 40 k-points, cell with vacuum) on 16 vCPUs, summing to 18 min.", "r²SCAN single point, 2 runs (18 atoms): 5.2 min (750 k-points) and 21 min (704 k-points) on 4 vCPUs.", "r²SCAN single point (72 atoms, 30 k-points, cell with vacuum): 10 s on one H100 GPU.", "Together these used 13 vCPU-hours and 10 s of an H100.", "These runs were for 5 cuts of its faces together."]}}